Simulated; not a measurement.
{"material": "amorphous GaTbO₃ on monolayer WSe₂", "family": "amorphous insulators on monolayer channels", "design": {"channel": "WSe2", "host": "Ga", "guest": "Tb", "share": 0.5, "nitrogen": 0}, "what": "one cell of amorphous GaTbO₃", "formula": "Ga22Tb22O66", "method": "Quenched from the melt with the learned potential PET-MAD, which also gave the vibrations, and relaxed with its cell in r²SCAN (our DFT code). The gap with vibrations is from one snapshot, so its difference from the gap at rest is noisy. A gap is at Γ. It passes over one filled level for every 20 anions, and up to as many empty ones that are spread over fewer than ten atoms. The optical permittivity is from r²SCAN in VASP.", "check_against_measurements": {"summary": "This method failed its check, against 20 barriers for holes by photoemission on MoS₂ and WS₂ of one or more layers. A change of insulator was 1.31 eV off (root mean square), where 0.5 was allowed and predicting no change gives 1.28. The values were 1.0 eV off, and the worst, one each of TiO₂ and ZnO, 2.5 eV. Three changes of channel on silica were 0.95 eV off, against 0.57. Six conduction edges by internal photoemission were from 0.4 eV too low to 1.4 eV too high. These figures are from before hydrogen was tethered to the anions in the melt. The channel's gap, which the barrier for electrons subtracts, is unchecked, as are the density, the permittivity and the bonds.", "properties": {}}, "known_limit": "Where our DFT code holds a lanthanide's 4f shell in the core, it uses pslibrary's PAW files with an added f projector. That projector was set by agreement with VASP, so a repeat in VASP isn't wholly independent.", "caveats": ["The learned potential treated Tb as Y. DFT has Tb with its 4f shell in the core, so the edges leave out any 4f levels.", "By our own rule, a cell is partly crystallised if its cations' strongest Bragg peak is over half a perfect crystal's. Glassy ones have 0.15 to 0.4 of it, and some lie between.", "The hybrid's gaps of these glasses can miss those of real films by about 2 eV either way. Silica's is 9.9 eV against a measured 8.9 (Afanas'ev and Stesmans, 2000)."], "quench_ps": 14.1, "partly_crystallised": false, "density_g_cm3": 6.729, "optical_permittivity_zz": 3.561, "gap_ev": {"r2scan": 3.469, "hse06": 4.519, "dielectric_dependent_pbe0": 5.543, "dielectric_dependent_pbe0_with_vibrations": 5.189}, "cations": {"Ga": {"anions_around": 4.318, "median_bond_angstrom": 1.874}, "Tb": {"anions_around": 6.909, "median_bond_angstrom": 2.328}}, "largest_force_left_ev_angstrom": 0.02, "structure_from_learned_potential": {"lattice_angstrom": [[11.443, 0.0, 0.0], [0.0, 11.443, 0.0], [0.0, 0.0, 11.443]], "sites_fractional": [["O", 0.8341, 0.0973, 0.6403], ["Ga", 0.2188, 0.0944, 0.3689], ["O", 0.9083, 0.2577, 0.4248], ["O", 0.5463, 0.0491, 0.2952], ["Ga", 0.56, 0.9581, 0.6912], ["O", 0.6226, 0.7698, 0.1549], ["Ga", 0.5527, 0.6852, 0.3335], ["O", 0.4254, 0.9738, 0.7839], ["O", 0.4208, 0.4609, 0.9035], ["Tb", 0.2926, 0.7489, 0.2288], ["O", 0.2011, 0.5975, 0.1538], ["Tb", 0.8189, 0.3873, 0.5607], ["O", 0.2069, 0.4502, 0.4424], ["Tb", 0.5306, 0.331, 0.6806], ["O", 0.7565, 0.042, 0.4117], ["O", 0.7853, 0.8683, 0.9879], ["O", 0.7549, 0.4739, 0.3999], ["Tb", 0.0172, 0.6438, 0.1943], ["Ga", 0.8347, 0.9361, 0.6713], ["O", 0.2333, 0.8903, 0.6798], ["O", 0.2105, 0.3759, 0.6949], ["Ga", 0.4926, 0.8051, 0.0467], ["Ga", 0.0365, 0.8833, 0.3199], ["O", 0.6775, 0.2997, 0.2522], ["Tb", 0.1936, 0.4172, 0.2404], ["O", 0.6403, 0.5403, 0.0071], ["O", 0.4902, 0.2179, 0.1047], ["O", 0.156, 0.5067, 0.8743], ["Ga", 0.4713, 0.6011, 0.8443], ["Tb", 0.8262, 0.2172, 0.8343], ["O", 0.8073, 0.5773, 0.592], ["O", 0.2979, 0.1112, 0.0144], ["Tb", 0.6917, 0.9096, 0.2794], ["O", 0.5843, 0.5558, 0.2405], ["O", 0.5015, 0.8153, 0.6386], ["Tb", 0.4765, 0.1012, 0.9279], ["O", 0.4555, 0.8141, 0.3177], ["Tb", 0.997, 0.4507, 0.9706], ["O", 0.6808, 0.7515, 0.4028], ["Ga", 0.6908, 0.8037, 0.8782], ["O", 0.8922, 0.9051, 0.244], ["Ga", 0.7278, 0.0233, 0.0018], ["Tb", 0.2094, 0.6797, 0.9645], ["O", 0.8285, 0.6065, 0.208], ["O", 0.8182, 0.8058, 0.5815], ["O", 0.3355, 0.6869, 0.8097], ["O", 0.562, 0.9547, 0.0144], ["Tb", 0.4614, 0.4779, 0.0969], ["Ga", 0.0083, 0.1698, 0.0403], ["O", 0.7345, 0.0684, 0.1588], ["O", 0.9625, 0.8809, 0.759], ["O", 0.6978, 0.9258, 0.7654], ["O", 0.3286, 0.8524, 0.0576], ["Ga", 0.6102, 0.1664, 0.1999], ["Tb", 0.2628, 0.3411, 0.8816], ["O", 0.0748, 0.5938, 0.6164], ["O", 0.6654, 0.1392, 0.9044], ["O", 0.7512, 0.6869, 0.7909], ["O", 0.2022, 0.1972, 0.5137], ["O", 0.5654, 0.0933, 0.6117], ["O", 0.831, 0.3634, 0.9476], ["O", 0.02, 0.4529, 0.1561], ["Tb", 0.6393, 0.6813, 0.6068], ["Ga", 0.3298, 0.2123, 0.1365], ["O", 0.9331, 0.5233, 0.7993], ["O", 0.0221, 0.7431, 0.3971], ["Ga", 0.3602, 0.5299, 0.4303], ["Tb", 0.8977, 0.1055, 0.2931], ["Ga", 0.4181, 0.9698, 0.3399], ["O", 0.5094, 0.5931, 0.4645], ["O", 0.0781, 0.2752, 0.9422], ["O", 0.1196, 0.0872, 0.7155], ["O", 0.2419, 0.2213, 0.2701], ["O", 0.8963, 0.0753, 0.9588], ["O", 0.1128, 0.823, 0.1882], ["Ga", 0.2593, 0.3433, 0.5484], ["Tb", 0.0167, 0.172, 0.5718], ["Ga", 0.2266, 0.977, 0.0786], ["Tb", 0.7375, 0.4978, 0.8451], ["O", 0.4109, 0.6588, 0.0831], ["O", 0.3383, 0.0264, 0.4655], ["O", 0.6516, 0.286, 0.5181], ["Tb", 0.9268, 0.6899, 0.7055], ["O", 0.9378, 0.2354, 0.169], ["O", 0.0144, 0.6861, 0.0062], ["O", 0.5413, 0.7462, 0.8974], ["O", 0.3973, 0.2211, 0.7751], ["O", 0.2602, 0.66, 0.4072], ["Ga", 0.3661, 0.821, 0.7329], ["Ga", 0.072, 0.4627, 0.7178], ["Ga", 0.6992, 0.1303, 0.5282], ["Tb", 0.9743, 0.8861, 0.0301], ["O", 0.3903, 0.4505, 0.2882], ["O", 0.7163, 0.3422, 0.7312], ["O", 0.0647, 0.0307, 0.3902], ["O", 0.0782, 0.0401, 0.1093], ["O", 0.5657, 0.537, 0.726], ["O", 0.2929, 0.3604, 0.0802], ["Ga", 0.1146, 0.6, 0.4598], ["Ga", 0.1124, 0.9398, 0.7785], ["O", 0.4161, 0.3851, 0.53], ["O", 0.2811, 0.9839, 0.2492], ["Ga", 0.6896, 0.6232, 0.1333], ["Tb", 0.8445, 0.6511, 0.4163], ["Tb", 0.5791, 0.4049, 0.3759], ["Tb", 0.3044, 0.0786, 0.651], ["O", 0.1432, 0.8886, 0.9283], ["Tb", 0.8685, 0.392, 0.264], ["O", 0.997, 0.5252, 0.37], ["O", 0.9752, 0.3294, 0.6656]]}, "structure_after_r2scan": {"lattice_angstrom": [[11.513, -0.066, -0.041], [-0.066, 11.389, -0.08], [-0.041, -0.08, 11.456]], "sites_fractional": [["O", 0.8335, 0.0966, 0.641], ["Ga", 0.221, 0.0954, 0.3676], ["O", 0.9078, 0.259, 0.4282], ["O", 0.5474, 0.0481, 0.2899], ["Ga", 0.5554, 0.9571, 0.6875], ["O", 0.6227, 0.7715, 0.1467], ["Ga", 0.5505, 0.6859, 0.3438], ["O", 0.4235, 0.9714, 0.7819], ["O", 0.4193, 0.4576, 0.9007], ["Tb", 0.2933, 0.7488, 0.2293], ["O", 0.199, 0.5969, 0.1524], ["Tb", 0.8198, 0.3894, 0.5646], ["O", 0.2066, 0.449, 0.4432], ["Tb", 0.5308, 0.3279, 0.6799], ["O", 0.7547, 0.0419, 0.4123], ["O", 0.7863, 0.8726, 0.9844], ["O", 0.7527, 0.4778, 0.4039], ["Tb", 0.0152, 0.6464, 0.1961], ["Ga", 0.8347, 0.9363, 0.6739], ["O", 0.2297, 0.8876, 0.6772], ["O", 0.2078, 0.3725, 0.6923], ["Ga", 0.4915, 0.803, 0.043], ["Ga", 0.0383, 0.885, 0.3157], ["O", 0.6798, 0.3006, 0.2542], ["Tb", 0.1916, 0.4165, 0.2392], ["O", 0.639, 0.5358, 0.0125], ["O", 0.4923, 0.2207, 0.1047], ["O", 0.156, 0.5053, 0.8704], ["Ga", 0.4662, 0.5973, 0.8389], ["Tb", 0.8328, 0.2206, 0.8332], ["O", 0.8064, 0.5805, 0.5959], ["O", 0.3011, 0.1097, 0.0139], ["Tb", 0.6917, 0.9083, 0.2747], ["O", 0.5815, 0.5604, 0.2447], ["O", 0.4946, 0.8141, 0.6327], ["Tb", 0.4794, 0.1014, 0.9262], ["O", 0.4581, 0.8146, 0.3179], ["Tb", 0.9983, 0.4543, 0.9721], ["O", 0.68, 0.7555, 0.4068], ["Ga", 0.6861, 0.8062, 0.88], ["O", 0.8928, 0.9035, 0.2425], ["Ga", 0.7322, 0.0275, 0.0001], ["Tb", 0.2113, 0.6812, 0.9649], ["O", 0.8259, 0.6089, 0.2121], ["O", 0.8285, 0.8052, 0.5815], ["O", 0.3328, 0.684, 0.8055], ["O", 0.5644, 0.9514, 0.0055], ["Tb", 0.4612, 0.4772, 0.0966], ["Ga", 0.0103, 0.1707, 0.0434], ["O", 0.7357, 0.071, 0.1582], ["O", 0.9595, 0.8866, 0.7687], ["O", 0.693, 0.9169, 0.7561], ["O", 0.3302, 0.8517, 0.0569], ["Ga", 0.6116, 0.1673, 0.1989], ["Tb", 0.2608, 0.3357, 0.8795], ["O", 0.0724, 0.5923, 0.6164], ["O", 0.6693, 0.1398, 0.9023], ["O", 0.7527, 0.6887, 0.7956], ["O", 0.2006, 0.195, 0.5119], ["O", 0.5651, 0.0942, 0.6128], ["O", 0.8314, 0.3665, 0.9518], ["O", 0.0175, 0.4556, 0.1588], ["Tb", 0.6404, 0.6839, 0.6135], ["Ga", 0.3329, 0.2131, 0.1359], ["O", 0.9308, 0.52, 0.7977], ["O", 0.0261, 0.745, 0.3932], ["Ga", 0.3586, 0.5297, 0.4312], ["Tb", 0.8974, 0.1058, 0.2956], ["Ga", 0.4202, 0.9711, 0.3394], ["O", 0.5069, 0.5935, 0.4705], ["O", 0.076, 0.2758, 0.9434], ["O", 0.1218, 0.0882, 0.7178], ["O", 0.2468, 0.2216, 0.2697], ["O", 0.897, 0.0788, 0.9608], ["O", 0.115, 0.8252, 0.1843], ["Ga", 0.2596, 0.3418, 0.547], ["Tb", 0.0162, 0.1707, 0.5732], ["Ga", 0.2291, 0.9761, 0.0785], ["Tb", 0.7355, 0.4989, 0.8495], ["O", 0.4066, 0.6576, 0.0794], ["O", 0.3416, 0.0295, 0.4641], ["O", 0.6523, 0.2855, 0.519], ["Tb", 0.9284, 0.6907, 0.712], ["O", 0.9451, 0.2363, 0.1741], ["O", 0.0134, 0.6833, 0.0039], ["O", 0.5396, 0.7407, 0.8942], ["O", 0.3958, 0.2182, 0.7734], ["O", 0.2594, 0.6596, 0.4077], ["Ga", 0.3623, 0.8183, 0.7286], ["Ga", 0.0725, 0.462, 0.7191], ["Ga", 0.6982, 0.1295, 0.5295], ["Tb", 0.9756, 0.885, 0.0239], ["O", 0.3885, 0.4536, 0.2879], ["O", 0.7166, 0.342, 0.7331], ["O", 0.0665, 0.0325, 0.3864], ["O", 0.0818, 0.0395, 0.1044], ["O", 0.5651, 0.5351, 0.725], ["O", 0.2922, 0.3595, 0.0795], ["Ga", 0.1146, 0.6001, 0.4607], ["Ga", 0.1133, 0.9402, 0.7784], ["O", 0.4157, 0.3817, 0.5292], ["O", 0.2835, 0.9829, 0.2487], ["Ga", 0.6873, 0.6237, 0.1377], ["Tb", 0.8457, 0.6575, 0.4217], ["Tb", 0.5787, 0.4051, 0.3777], ["Tb", 0.304, 0.0774, 0.65], ["O", 0.1464, 0.8835, 0.925], ["Tb", 0.867, 0.3946, 0.2664], ["O", 0.9946, 0.5254, 0.374], ["O", 0.9731, 0.3249, 0.6723]]}, "run_times": ["r²SCAN and HSE06 on the channel in our DFT code, 2 runs (3 to 12 atoms): 24 to 45 s each on 16 vCPUs (AMD EPYC, Intel Xeon).", "melt, quench and vibrations of the glass with PET-MAD, 6 runs (110 atoms): 2,431 to 2,535 s each on 4 vCPUs (AMD EPYC).", "r²SCAN relaxation of the glass in our DFT code, 6 runs (110 atoms): 120 to 667 s each on 16 vCPUs (AMD EPYC).", "levels of the glass in our DFT code, once with HSE06 and twice with dielectric-dependent PBE0, 6 runs (110 atoms): 600 to 714 s each on 16 vCPUs (AMD EPYC, Intel Xeon).", "melt and quench of the film with PET-MAD, 16 runs (142 atoms): 2,154 to 3,027 s each on 4 vCPUs (AMD EPYC).", "relaxation of the sheet on the film with PET-MAD and D3, 16 runs (178 atoms): 396 to 761 s each on 4 vCPUs (AMD EPYC).", "r²SCAN+rVV10 relaxation of the stack in our DFT code, 15 runs (178 atoms): 100 to 294 s each on 16 vCPUs (AMD EPYC, Intel Xeon).", "r²SCAN+rVV10 relaxation of the stack in our DFT code, with no result as it stopped with an error, 2 runs: 269 to 291 s each on 16 vCPUs (AMD EPYC)."]}